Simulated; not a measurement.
{"formula": "K2Mg(CO3)2", "space_group": "R-3m", "property": "the elastic constants, and the bulk, shear and Young's moduli", "method": {"name": "small strains, starting from the crystal as relaxed in PBEsol", "program": "our DFT code", "run_in": "PBEsol", "as_run": ["Our DFT code strained the relaxed crystal, in PBEsol."], "by_quantity": ["bulk modulus: PBEsol, Hill's mean"], "in_general": "The cell is strained slightly along each independent direction, its atoms are relaxed, and the elastic constants are read from the stresses, in the ground state's own method and magnetic order. The moduli are Hill's means for a dense polycrystal at 0 K. They say how a perfect crystal gives at first, and nothing of when it yields or breaks. Our DFT code, VASP or ABINIT gives the forces and stresses, and our own scripts fit the constants to them. Outside our DFT code they also relax the atoms, and they correct VASP's stress for its cutoff."}, "notes": ["Our DFT code strained the relaxed crystal, in PBEsol."], "caution": "Some of these results are doubtful; see the notes after them.", "values": {"bulk_modulus_in_GPa": 58, "shear_modulus_in_GPa": 27, "Young's_modulus_in_GPa": 70}, "structure": {"cell": {"a": 5.151, "c": 17.221}, "sites": [["K", "6c", 0, 0, 0.2111], ["Mg", "3a", 0, 0, 0], ["C", "6c", 0, 0, 0.4042], ["O", "18h", 0.1448, 0.8552, 0.5945]], "relaxed_in": "PBEsol", "starting_structure": "a calculated one from the Materials Project"}, "notes_on_the_results": {"notes": ["Elastic constants in GPa (atoms relaxed under strains of about 1%, x along a and y in the plane of a and b): C₁₁ = 167, C₁₂ = 51.8, C₁₃ = 27.1, C₃₃ = 57.1, C₄₄ = 10.6, C₁₄ = −0.4.", "A polycrystal, by Hill's mean: bulk modulus 58.0 GPa, shear modulus 26.9 GPa, Young's modulus 70.0 GPa, Poisson's ratio 0.30. The crystal is so anisotropic that the mean is only a rough guide, since Reuss's and Voigt's bounds put the bulk modulus between 49.1 and 66.9 GPa and the shear modulus between 19.2 and 34.7 GPa."]}, "run_times": {"this_calculation": ["Our DFT code, PBEsol relaxation in a fixed cell for the elastic constants, 4 runs (11 atoms, 196 k-points): from 7 s to 10 s (both of those: 5 steps) on 16 vCPUs, summing to 35 s.", "Our DFT code, PBEsol relaxation in a fixed cell for the elastic constants (11 atoms, 196 k-points, 2 steps): 6 s on 4 vCPUs (AMD EPYC).", "Together these used 9.7 vCPU-minutes."]}}